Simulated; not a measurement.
{"formula": "SbP3O9", "space_group": "C222_1", "property": "Mössbauer parameters", "of": {"nucleus": "121Sb"}, "method": {"name": "r²SCAN", "program": "dft", "known_error": "In our tests its isomer shifts missed 16 measured ones by 0.5 mm/s on average, and its quadrupole couplings missed 83 measured ones of various elements, three of them Sb's, by 10% in the median."}, "notes": ["The parameters are for atoms at rest. Velocities are for the γ ray of 37.13 keV. The coupling is eQVzz, for the ground level's tabulated quadrupole moment Q of −543 mb (Stone, IAEA, INDC(NDS)-0833, 2021).", "The isomer shift is against InSb, from the density at the nucleus by a straight line that is fitted to the measured shifts of 16 sites. In our tests that line put InSb itself at +0.47 mm/s, and not at zero. How well it ranks similar crystals hasn't been tested.", "Spin–orbit coupling is left out, which can move the gradients at and beside Sb. In our tests it moved some heavy elements' by next to nothing, and Bi's in Bi₂Se₃ by over half.", "The remaining notes are on the crystal's structure and ground state.", "The gap in r²SCAN is typically 20 to 30% too narrow, by our tests.", "With spin–orbit coupling a gap in r²SCAN is usually too narrow, so it needn't be nearer the real one than the gap without."], "structure": {"cell": {"a": 8.684, "b": 11.261, "c": 7.062}, "sites": [["Sb", "4a", 0.1589, 0, 0], ["P", "4a", 0.7316, 0, 0], ["P", "8c", 0.0174, 0.325, 0.4577], ["O", "4b", 0, 0.3778, 0.25], ["O", "8c", 0.0056, 0.1964, 0.0303], ["O", "8c", 0.119, 0.3942, 0.94], ["O", "8c", 0.1674, 0.3747, 0.5334], ["O", "8c", 0.1819, 0.0279, 0.6777]], "relaxed_in": "r²SCAN", "starting_structure": "a guess, made by putting other elements into another crystal's structure, and relaxing or resizing it with learned potentials"}, "values": {"sites": {"Sb": {"isomer_shift_mm_per_s": -10.5, "quadrupole_coupling_mm_per_s": 9.86, "Vzz_1e21_V_per_m2": -22.5, "asymmetry": 0.17, "Vzz_axis": "along a"}}}, "ground_state": {"method": "r²SCAN", "program": "dft", "energy_above_hull_meV_per_atom": 9, "magnetic_order": "none"}, "notes_on_the_results": {"notes": ["By Löwdin's projections, Sb's valence shell holds 1.85 s and 1.45 p electrons, of which the p orbital along the axis of Vzz holds 0.58 electrons, and the two across it 0.44 each on average. These counts move charge from anions to cations, so they compare only between sites with like neighbours, and to about 0.03 electron. In our tests an imbalance of under 0.2 electron followed the gradient poorly. In a few test crystals an s electron was worth about −19 mm/s of shift, and a p electron +1.", "The remaining notes are on the crystal's structure and ground state.", "An estimate puts this formula's other structure higher. It rests on a stored DFT result in the DFT code's r²SCAN+rVV10, shifted by a fit to the scale of the DFT code's r²SCAN. Only the shift depends on a structure that a learned potential relaxed."]}, "run_times": {"this_property": ["r²SCAN single point with electric field gradients (26 atoms, 128 k-points): 16 s on 16 vCPUs (AMD EPYC).", "r²SCAN single point (26 atoms, 128 k-points): 21 s on 16 vCPUs (AMD EPYC).", "Together these used 9.9 vCPU-minutes."]}}